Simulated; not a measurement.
{"formula": "Sr3Ca3Pd4", "space_group": "Amm2", "property": "relaxed structure and formation energy", "method": {"name": "r²SCAN", "program": "dft", "known_error": "On alloys and other crystals with few anions or none in our tests, it missed measured formation enthalpies by 0.05 eV per atom and volumes by 1.5% on average. Its competing phases and elements may have used any of our builds. Put on one zero, their energies agreed within 0.13 meV per atom in nine of ten, but about one magnetic run in fifty ended in another state."}, "notes": ["A learned potential took the relaxation's first steps, and DFT finished it. No distortion of lower symmetry was looked for, except any that an order of spins or orbitals brings, so the crystal may be unstable against one.", "The hull is built from a list of measured and predicted phases of these elements, in the same method. Most of those were relaxed by a learned potential and then loosely by DFT, which in a few left the potential's cell as it was.", "In our tests the cohesive energies of 22 transition metals missed by 0.4 eV per atom on average, and a compound carries its elements' errors in proportion.", "The states at the Fermi level are averaged over about 0.1 eV.", "A label such as Sr1 counts that element's sites, in the structure's order.", "The formation energy is relative to fcc Sr (ferromagnetic in r²SCAN, unlike the real metal; the moments lower that metal by about 8 meV per Sr atom), fcc Ca and fcc Pd (ferromagnetic in r²SCAN, unlike the real metal; the moments lower that metal by about 10 meV per Pd atom).", "Our list of phases has no other structure of this formula, so none was compared."], "structure": {"cell": {"a": 4.276, "b": 11.335, "c": 11.378}, "sites": [["Sr", "2a", 0, 0, 0], ["Sr", "4e", 0.5, 0.2475, 0.4066], ["Ca", "2a", 0, 0, 0.3172], ["Ca", "4d", 0, 0.1565, 0.6567], ["Pd", "2b", 0.5, 0, 0.5306], ["Pd", "2b", 0.5, 0, 0.7747], ["Pd", "4e", 0.5, 0.126, 0.1634]], "relaxed_in": "r²SCAN", "before_relaxation": {"source": "a calculated one from the Alexandria database", "space_group": "Amm2", "cell": {"a": 4.2, "b": 11.511, "c": 11.551}, "sites": [["Sr", "2a", 0, 0, 0], ["Sr", "4e", 0.5, 0.2471, 0.4063], ["Ca", "2a", 0, 0, 0.3147], ["Ca", "4d", 0, 0.1554, 0.6564], ["Pd", "2b", 0.5, 0, 0.5275], ["Pd", "2b", 0.5, 0, 0.7769], ["Pd", "4e", 0.5, 0.13, 0.1626]]}}, "values": {"formation_energy_eV_per_atom": -0.516, "energy_above_hull_meV_per_atom": 64, "cohesive_energy_eV_per_atom": 3.32, "band_gap_eV": 0.0, "states_at_fermi_level_per_eV_per_atom": 0.26, "unenhanced_sommerfeld_coefficient_mJ_per_K2_per_mol_of_atoms": 0.61, "density_g_per_cm3": 4.87, "volume_Å3_per_atom": 27.58, "magnetic_order": "none", "dimensions_of_bonding": 3, "is_polar": true, "nearest_neighbours_Å": {"Pd–Pd": 2.78, "Ca–Pd": 3.09, "Sr–Pd": 3.09}, "neighbours": {"Sr1": "6 Pd (4 at 3.17 and 2 at 3.34 Å), 1 Ca at 3.61 Å and 4 Sr at 3.73 Å", "Sr2": "4 Pd at 3.09 to 3.25 Å, 6 Ca (2 at 3.67, 2 at 3.71 and 2 at 3.72 Å) and 2 Sr at 3.73 Å", "Ca1": "6 Pd (4 at 3.11 and 2 at 3.23 Å) and 5 Sr (1 at 3.61 and 4 at 3.67 Å)", "Ca2": "6 Pd (2 at 3.09, 2 at 3.13 and 2 at 3.26 Å), 1 Ca at 3.55 Å and 4 Sr (2 at 3.71 and 2 at 3.72 Å)", "Pd1": "1 Pd at 2.78 Å, 6 Ca (4 at 3.13 and 2 at 3.23 Å) and 2 Sr at 3.14 Å", "Pd2 and Pd3": "1 Pd at 2.78 to 2.86 Å, 4 Ca at 3.09 to 3.26 Å and 4 Sr at 3.09 to 3.34 Å"}, "lowest_mixture_of_other_formulas": [{"formula": "Ca3Pd2", "space_group": "R-3", "share_of_atoms": 0.5, "formation_energy_eV_per_atom": -0.621, "structure_is_from": "the Materials Project"}, {"formula": "Sr3Pd2", "space_group": "R-3", "share_of_atoms": 0.5, "formation_energy_eV_per_atom": -0.538, "structure_is_by_analogy": true}], "energy_above_that_mixture_meV_per_atom": 64}, "notes_on_the_results": {"notes": ["No lower state came from starting with parallel spins.", "It has no gap, as the valence and conduction bands overlap, by at least 0.66 eV."]}, "run_times": {"relaxation_and_ground_state": ["The learned potential PET-MAD, first guess at the structure, which DFT may not use (10 atoms): 12 s on 4 vCPUs (AMD EPYC).", "r²SCAN single point, 5 runs (10 atoms): from 16 s (108 k-points, light settings) to 38 s (288 k-points) on 4 vCPUs (AMD EPYC), summing to 2.4 min.", "r²SCAN relaxation (10 atoms, 168 k-points, 5 steps): 17 s on 16 vCPUs (AMD EPYC).", "r²SCAN single point with band energies, 2 runs (10 atoms, 160 k-points): 24 s (bands at 142 k-points) and 31 s (bands at 475 k-points) on 16 vCPUs (AMD EPYC).", "r²SCAN single point with band energies, 2 runs (10 atoms, 160 k-points): 33 s (bands at 44 k-points) and 35 s (bands at 40 k-points) on 4 vCPUs (AMD EPYC).", "Together these used 34 vCPU-minutes."]}}